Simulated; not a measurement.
{"formula": "CsRbTl2F4", "space_group": "P2/m", "property": "Bader charges", "method": {"name": "r²SCAN, with Bader's analysis of the density", "program": "our DFT code", "known_error": "In our tests on over 100 crystals, our DFT code's and VASP's mean charges of an element differed by 0.01 e in the median, and by about 0.3 e at most, in perchlorates, where our DFT code's match a calculation with all the electrons."}, "notes": ["A Bader charge is not an oxidation state: in a salt it's usually smaller, and in an alloy it also counts how the atoms share the space.", "Our own script averages the atoms' charges, and gives any maximum of the density on a bond between two like atoms of a non-metal or metalloid to those atoms.", "The values leave out spin–orbit coupling.", "The remaining notes are on the crystal's structure and ground state.", "Without spin–orbit coupling, the gap in r²SCAN of a halide of Tl or Pb is typically about 10% too narrow.", "With spin–orbit coupling a gap in r²SCAN is usually too narrow, so it needn't be nearer the real one than the gap without."], "values": {"mean_charges_e": {"Cs": 0.88, "Rb": 0.89, "Tl": 0.82, "F": -0.85}, "mean_basin_volumes_Å3": {"Cs": 33.3, "Rb": 26.1, "Tl": 29.7, "F": 16.5}}, "structure": {"cell": {"a": 6.965, "b": 4.02, "c": 7.004, "beta": 109.34}, "sites": [["Cs", "1a", 0, 0, 0], ["Rb", "1e", 0.5, 0.5, 0], ["Tl", "1f", 0, 0.5, 0.5], ["Tl", "1g", 0.5, 0, 0.5], ["F", "2m", 0.2555, 0, 0.7436], ["F", "2n", 0.2623, 0.5, 0.2631]], "relaxed_in": "r²SCAN", "starting_structure": "a calculated one from the Alexandria database"}, "ground_state": {"method": "r²SCAN", "program": "our DFT code", "energy_above_hull_meV_per_atom": 42, "magnetic_order": "none"}, "run_times": {"this_property": ["Our DFT code, r²SCAN single point with Bader charges (8 atoms, 224 k-points): 12 s on 4 vCPUs (AMD EPYC)."]}}